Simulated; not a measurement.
{"formula": "Y4Bi3Te", "space_group": "I4/mmm", "property": "plasma frequency and Fermi velocity", "method": {"name": "r²SCAN+rVV10", "program": "The DFT code and BoltzTraP2 26.3.1", "known_error": "In our tests on 28 metals, its plasma frequencies missed the measured ones by 13% in the median and were mostly too high, most of all in the magnets Fe and FeSn, at 1.7 and 2.6 times the measured."}, "notes": ["BoltzTraP2 interpolated the bands from 89 irreducible k-points. The sums over the Fermi surface are at 300 K, without spin–orbit coupling. The plasma frequency is Drude's, unscreened. All electrons are taken to have one mean free path λ, which isn't calculated. Correlations that make electrons heavier are left out."], "values": {"plasma_frequency_eV": 3.36, "rms_fermi_velocity_1e5_m_per_s": 7.22, "resistivity_times_mean_free_path_1e-16_ohm_m2": 31.7, "lowest_plasma_frequency_eV": 3.32, "highest_plasma_frequency_eV": 3.39, "resistivity_times_mean_free_path_along_best_axis_1e-16_ohm_m2": 30.4, "resistivity_times_mean_free_path_along_worst_axis_1e-16_ohm_m2": 34.5}, "structure": {"cell": {"a": 6.257, "c": 12.502}, "sites": [["Y", "4c", 0, 0.5, 0], ["Y", "4e", 0, 0, 0.2481], ["Bi", "2a", 0, 0, 0], ["Bi", "4d", 0, 0.5, 0.25], ["Te", "2b", 0, 0, 0.5]], "relaxed_in": "r²SCAN+rVV10", "starting_structure": "a calculated one from the Alexandria database"}, "ground_state": {"method": "r²SCAN+rVV10", "program": "dft", "energy_above_hull_meV_per_atom": 0, "magnetic_order": "none"}, "notes_on_the_results": {"notes": ["The plasma frequency is 3.39 eV in the ab plane and 3.32 along c, with a root mean square of 3.36. On their own k-mesh, these sums have 0.25 states per eV and atom at the Fermi level.", "The resistivity times λ is 30.4 × 10⁻¹⁶ Ω m² in the ab plane and 34.5 along c, with a harmonic mean of 31.7."]}, "run_times": {"this_property": ["r²SCAN+rVV10 single point with band energies (8 atoms, 200 k-points, bands at 38 k-points): 18 s on 4 vCPUs (AMD EPYC).", "r²SCAN+rVV10 single point with band energies, 2 runs (8 atoms, 200 k-points): 9 s (bands at 89 k-points) and 18 s (bands at 320 k-points) on 16 vCPUs (AMD EPYC).", "BoltzTraP2, band interpolation and Boltzmann transport, 2 runs (8 atoms, 6 bands): 5 s (38 irreducible k-points) and 6 s (89 irreducible k-points) on 4 vCPUs (AMD EPYC).", "Together these used 9.1 vCPU-minutes."]}}